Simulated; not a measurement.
{"material": "amorphous Ti₀.₆Ga₀.₄O₁.₃₁N₀.₃₃ on GaN", "family": "amorphous insulators on GaN and silicon carbide", "design": {"channel": "GaN", "host": "Ti", "guest": "Ga", "share": 0.4, "nitrogen": 0.2}, "what": "one periodic stack of amorphous Ti₀.₆Ga₀.₄O₁.₃₁N₀.₃₃ and GaN(0001), with two interfaces", "formula": "Ga138Ti27H18N136O66", "method": "Quenched from the melt with the learned potential PET-MAD, and partly relaxed in r²SCAN with the channel's inner planes held. The barriers use this stack's line-up, HSE06 edges for the channel, and dielectric-dependent PBE0 edges for the vibrating glass. The channel is two mirrored halves, whose backs are capped with hydrogen and face each other across a gap.", "check_against_measurements": {"summary": "Barriers for holes were compared with 18 photoemission values from three groups, mostly of simple oxides on GaN. A change of insulator within one group's values was 0.63 eV off, against 1.03 eV for predicting no change, but among the metal oxides alone it was hardly better than predicting no change. Barriers for electrons failed the same check (1.6 eV off, no better than no change), and oxynitrides, the interface's own dipole and the other properties are unchecked.", "properties": {"barrier for holes": {"bar": "missed, with an error in a change of 0.63 eV, where 0.5 was allowed and predicting no change gives 1.03", "least_change_taken_as_resolved": "0.65 eV"}}, "failed": {"barrier for electrons": "an error in a change of 1.63 eV, against a bar of 0.50 and 1.60 for predicting no change"}}, "known_limit": "Against 12 measured cases on GaN and SiC, ten of this method's conduction edges were within about 0.8 eV, as often high as low. MgO's was about 3 eV too low, and that of an oxide of Al and Ti 1.5 eV too high. So a change in the barrier for electrons between insulators was no better than predicting none.", "caveats": ["By our own rule, a cell is partly crystallised if its cations' strongest Bragg peak is over half a perfect crystal's. Glassy ones have 0.15 to 0.4 of it, and some lie between.", "The hybrid's gaps of these glasses can miss those of real films by about 2 eV either way. Silica's is 9.9 eV against a measured 8.9 (Afanas'ev and Stesmans, 2000), and MgO's barriers on GaN are 2.3 eV for holes and 0.1 for electrons, against a measured 1.2 and 2.8 (Supardan and colleagues, 2019)."], "against_photoemission": "This very pair wasn't compared. In the check's TiO₂ on GaN, the insulator's conduction edge over the channel's valence edge is 0.53 eV above one group's measured value, and the barrier for holes is 0.34 eV above one group's measured value. Nitrogen moves the valence edge, and this design may miss by another amount.", "quench_ps": 13.8, "partly_crystallised": false, "strongest_bragg_peak_of_the_cations": 0.246, "barriers_ev": {"electrons": 1.159, "holes": -0.267}, "r2scan_gap_at_one_k_point_ev": 1.569, "largest_force_left_ev_angstrom": 0.082, "structure_from_learned_potential": {"lattice_angstrom": [[9.567, 5.524, 0.0], [-9.567, 5.524, 0.0], [0.0, 0.0, 46.268]], "sites_fractional": [["Ga", 0.9959, 0.4963, 0.6053], ["Ga", 0.1691, 0.831, 0.5998], ["Ga", 0.0076, 0.003, 0.6089], ["Ga", 0.17, 0.3306, 0.6064], ["Ga", 0.3373, 0.6619, 0.6111], ["Ga", 0.3361, 0.165, 0.6034], ["Ga", 0.5051, 0.4999, 0.6035], ["Ga", 0.6674, 0.8323, 0.6083], ["Ga", 0.5092, 0.9997, 0.6061], ["Ga", 0.6682, 0.332, 0.6054], ["Ga", 0.8322, 0.663, 0.6064], ["Ga", 0.8364, 0.1694, 0.606], ["N", 0.1701, 0.6636, 0.5939], ["N", 0.3382, 0.9961, 0.5921], ["N", 0.1684, 0.1646, 0.5916], ["N", 0.3353, 0.4991, 0.5929], ["N", 0.4982, 0.8256, 0.5933], ["N", 0.5021, 0.3319, 0.5909], ["N", 0.6703, 0.6693, 0.592], ["N", 0.8379, 0.9997, 0.5945], ["N", 0.6711, 0.1679, 0.5911], ["N", 0.8334, 0.5001, 0.5913], ["N", 0.002, 0.8334, 0.5935], ["N", 0.005, 0.3341, 0.5922], ["Ga", 0.1679, 0.6644, 0.5502], ["Ga", 0.3356, 0.0006, 0.5493], ["Ga", 0.1662, 0.1665, 0.55], ["Ga", 0.3331, 0.5003, 0.5507], ["Ga", 0.4994, 0.831, 0.5512], ["Ga", 0.5009, 0.3335, 0.5494], ["Ga", 0.6673, 0.6678, 0.5501], ["Ga", 0.8336, 0.9994, 0.5514], ["Ga", 0.6675, 0.167, 0.5498], ["Ga", 0.833, 0.4998, 0.5498], ["Ga", 0.9985, 0.8338, 0.5501], ["Ga", 0.0005, 0.3328, 0.5502], ["N", 0.0, 0.5, 0.5364], ["N", 0.1667, 0.8333, 0.5364], ["N", 0.0, 0.0, 0.5364], ["N", 0.1667, 0.3333, 0.5364], ["N", 0.3333, 0.6667, 0.5364], ["N", 0.3333, 0.1667, 0.5364], ["N", 0.5, 0.5, 0.5364], ["N", 0.6667, 0.8333, 0.5364], ["N", 0.5, 0.0, 0.5364], ["N", 0.6667, 0.3333, 0.5364], ["N", 0.8333, 0.6667, 0.5364], ["N", 0.8333, 0.1667, 0.5364], ["Ga", 0.0, 0.5, 0.4941], ["Ga", 0.1667, 0.8333, 0.4941], ["Ga", 0.0, 0.0, 0.4941], ["Ga", 0.1667, 0.3333, 0.4941], ["Ga", 0.3333, 0.6667, 0.4941], ["Ga", 0.3333, 0.1667, 0.4941], ["Ga", 0.5, 0.5, 0.4941], ["Ga", 0.6667, 0.8333, 0.4941], ["Ga", 0.5, 0.0, 0.4941], ["Ga", 0.6667, 0.3333, 0.4941], ["Ga", 0.8333, 0.6667, 0.4941], ["Ga", 0.8333, 0.1667, 0.4941], ["N", 0.1667, 0.6667, 0.4803], ["N", 0.3333, 1.0, 0.4803], ["N", 0.1667, 0.1667, 0.4803], ["N", 0.3333, 0.5, 0.4803], ["N", 0.5, 0.8333, 0.4803], ["N", 0.5, 0.3333, 0.4803], ["N", 0.6667, 0.6667, 0.4803], ["N", 0.8333, 1.0, 0.4803], ["N", 0.6667, 0.1667, 0.4803], ["N", 0.8333, 0.5, 0.4803], ["N", 0.0, 0.8333, 0.4803], ["N", 1.0, 0.3333, 0.4803], ["Ga", 0.1667, 0.6667, 0.438], ["Ga", 0.3333, 1.0, 0.438], ["Ga", 0.1667, 0.1667, 0.438], ["Ga", 0.3333, 0.5, 0.438], ["Ga", 0.5, 0.8333, 0.438], ["Ga", 0.5, 0.3333, 0.438], ["Ga", 0.6667, 0.6667, 0.438], ["Ga", 0.8333, 1.0, 0.438], ["Ga", 0.6667, 0.1667, 0.438], ["Ga", 0.8333, 0.5, 0.438], ["Ga", 0.0, 0.8333, 0.438], ["Ga", 1.0, 0.3333, 0.438], ["N", 0.0, 0.5, 0.4242], ["N", 0.1667, 0.8333, 0.4242], ["N", 0.0, 0.0, 0.4242], ["N", 0.1667, 0.3333, 0.4242], ["N", 0.3333, 0.6667, 0.4242], ["N", 0.3333, 0.1667, 0.4242], ["N", 0.5, 0.5, 0.4242], ["N", 0.6667, 0.8333, 0.4242], ["N", 0.5, 0.0, 0.4242], ["N", 0.6667, 0.3333, 0.4242], ["N", 0.8333, 0.6667, 0.4242], ["N", 0.8333, 0.1667, 0.4242], ["Ga", 0.0, 0.5, 0.3819], ["Ga", 0.1667, 0.8333, 0.3819], ["Ga", 0.0, 0.0, 0.3819], ["Ga", 0.1667, 0.3333, 0.3819], ["Ga", 0.3333, 0.6667, 0.3819], ["Ga", 0.3333, 0.1667, 0.3819], ["Ga", 0.5, 0.5, 0.3819], ["Ga", 0.6667, 0.8333, 0.3819], ["Ga", 0.5, 0.0, 0.3819], ["Ga", 0.6667, 0.3333, 0.3819], ["Ga", 0.8333, 0.6667, 0.3819], ["Ga", 0.8333, 0.1667, 0.3819], ["N", 0.1667, 0.6667, 0.368], ["N", 0.3333, 1.0, 0.368], ["N", 0.1667, 0.1667, 0.368], ["N", 0.3333, 0.5, 0.368], ["N", 0.5, 0.8333, 0.368], ["N", 0.5, 0.3333, 0.368], ["N", 0.6667, 0.6667, 0.368], ["N", 0.8333, 1.0, 0.368], ["N", 0.6667, 0.1667, 0.368], ["N", 0.8333, 0.5, 0.368], ["N", 0.0, 0.8333, 0.368], ["N", 1.0, 0.3333, 0.368], ["H", 0.3333, 1.0, 0.346], ["H", 0.1667, 0.1667, 0.346], ["H", 0.3333, 0.5, 0.346], ["H", 0.5, 0.8333, 0.346], ["H", 0.6667, 0.6667, 0.346], ["H", 0.6667, 0.1667, 0.346], ["H", 0.8333, 0.5, 0.346], ["H", 0.0, 0.8333, 0.346], ["H", 1.0, 0.3333, 0.346], ["Ga", 0.9939, 0.5062, 0.9958], ["Ga", 0.1615, 0.8356, 0.9991], ["Ga", 0.995, 0.9987, 0.9978], ["Ga", 0.1658, 0.3357, 0.9995], ["Ga", 0.3303, 0.6771, 0.9993], ["Ga", 0.3296, 0.1673, 0.0073], ["Ga", 0.4939, 0.5047, 0.9995], ["Ga", 0.6621, 0.8381, 0.0035], ["Ga", 0.4989, 0.0038, 0.0001], ["Ga", 0.6646, 0.3399, 0.9997], ["Ga", 0.8255, 0.6725, 0.9987], ["Ga", 0.833, 0.1692, 0.0073], ["N", 0.1595, 0.6682, 0.0129], ["N", 0.3306, 0.0007, 0.0146], ["N", 0.1606, 0.1647, 0.0138], ["N", 0.3283, 0.5051, 0.0131], ["N", 0.4975, 0.841, 0.0156], ["N", 0.4959, 0.3372, 0.014], ["N", 0.6591, 0.6686, 0.0149], ["N", 0.8365, 0.0049, 0.0155], ["N", 0.6662, 0.1727, 0.0134], ["N", 0.8293, 0.5056, 0.0129], ["N", 0.9954, 0.8344, 0.0132], ["N", 0.9994, 0.3398, 0.0124], ["Ga", 0.1656, 0.6665, 0.0552], ["Ga", 0.3326, 0.9979, 0.057], ["Ga", 0.1638, 0.1659, 0.0567], ["Ga", 0.3335, 0.5016, 0.0556], ["Ga", 0.499, 0.8336, 0.0569], ["Ga", 0.5012, 0.3356, 0.0569], ["Ga", 0.6662, 0.6663, 0.0565], ["Ga", 0.8347, 0.9994, 0.0575], ["Ga", 0.6647, 0.1669, 0.0568], ["Ga", 0.8341, 0.5018, 0.0553], ["Ga", 0.9993, 0.833, 0.0555], ["Ga", 0.0021, 0.3371, 0.0561], ["N", 0.0, 0.5, 0.07], ["N", 0.1667, 0.8333, 0.07], ["N", 0.0, 0.0, 0.07], ["N", 0.1667, 0.3333, 0.07], ["N", 0.3333, 0.6667, 0.07], ["N", 0.3333, 0.1667, 0.07], ["N", 0.5, 0.5, 0.07], ["N", 0.6667, 0.8333, 0.07], ["N", 0.5, 0.0, 0.07], ["N", 0.6667, 0.3333, 0.07], ["N", 0.8333, 0.6667, 0.07], ["N", 0.8333, 0.1667, 0.07], ["Ga", 0.0, 0.5, 0.1123], ["Ga", 0.1667, 0.8333, 0.1123], ["Ga", 0.0, 0.0, 0.1123], ["Ga", 0.1667, 0.3333, 0.1123], ["Ga", 0.3333, 0.6667, 0.1123], ["Ga", 0.3333, 0.1667, 0.1123], ["Ga", 0.5, 0.5, 0.1123], ["Ga", 0.6667, 0.8333, 0.1123], ["Ga", 0.5, 0.0, 0.1123], ["Ga", 0.6667, 0.3333, 0.1123], ["Ga", 0.8333, 0.6667, 0.1123], ["Ga", 0.8333, 0.1667, 0.1123], ["N", 0.1667, 0.6667, 0.1261], ["N", 0.3333, 1.0, 0.1261], ["N", 0.1667, 0.1667, 0.1261], ["N", 0.3333, 0.5, 0.1261], ["N", 0.5, 0.8333, 0.1261], ["N", 0.5, 0.3333, 0.1261], ["N", 0.6667, 0.6667, 0.1261], ["N", 0.8333, 1.0, 0.1261], ["N", 0.6667, 0.1667, 0.1261], ["N", 0.8333, 0.5, 0.1261], ["N", 0.0, 0.8333, 0.1261], ["N", 1.0, 0.3333, 0.1261], ["Ga", 0.1667, 0.6667, 0.1684], ["Ga", 0.3333, 1.0, 0.1684], ["Ga", 0.1667, 0.1667, 0.1684], ["Ga", 0.3333, 0.5, 0.1684], ["Ga", 0.5, 0.8333, 0.1684], ["Ga", 0.5, 0.3333, 0.1684], ["Ga", 0.6667, 0.6667, 0.1684], ["Ga", 0.8333, 1.0, 0.1684], ["Ga", 0.6667, 0.1667, 0.1684], ["Ga", 0.8333, 0.5, 0.1684], ["Ga", 0.0, 0.8333, 0.1684], ["Ga", 1.0, 0.3333, 0.1684], ["N", 0.0, 0.5, 0.1822], ["N", 0.1667, 0.8333, 0.1822], ["N", 0.0, 0.0, 0.1822], ["N", 0.1667, 0.3333, 0.1822], ["N", 0.3333, 0.6667, 0.1822], ["N", 0.3333, 0.1667, 0.1822], ["N", 0.5, 0.5, 0.1822], ["N", 0.6667, 0.8333, 0.1822], ["N", 0.5, 0.0, 0.1822], ["N", 0.6667, 0.3333, 0.1822], ["N", 0.8333, 0.6667, 0.1822], ["N", 0.8333, 0.1667, 0.1822], ["Ga", 0.0, 0.5, 0.2245], ["Ga", 0.1667, 0.8333, 0.2245], ["Ga", 0.0, 0.0, 0.2245], ["Ga", 0.1667, 0.3333, 0.2245], ["Ga", 0.3333, 0.6667, 0.2245], ["Ga", 0.3333, 0.1667, 0.2245], ["Ga", 0.5, 0.5, 0.2245], ["Ga", 0.6667, 0.8333, 0.2245], ["Ga", 0.5, 0.0, 0.2245], ["Ga", 0.6667, 0.3333, 0.2245], ["Ga", 0.8333, 0.6667, 0.2245], ["Ga", 0.8333, 0.1667, 0.2245], ["N", 0.1667, 0.6667, 0.2384], ["N", 0.3333, 1.0, 0.2384], ["N", 0.1667, 0.1667, 0.2384], ["N", 0.3333, 0.5, 0.2384], ["N", 0.5, 0.8333, 0.2384], ["N", 0.5, 0.3333, 0.2384], ["N", 0.6667, 0.6667, 0.2384], ["N", 0.8333, 1.0, 0.2384], ["N", 0.6667, 0.1667, 0.2384], ["N", 0.8333, 0.5, 0.2384], ["N", 0.0, 0.8333, 0.2384], ["N", 1.0, 0.3333, 0.2384], ["H", 0.3333, 1.0, 0.2604], ["H", 0.1667, 0.1667, 0.2604], ["H", 0.3333, 0.5, 0.2604], ["H", 0.5, 0.8333, 0.2604], ["H", 0.6667, 0.6667, 0.2604], ["H", 0.6667, 0.1667, 0.2604], ["H", 0.8333, 0.5, 0.2604], ["H", 0.0, 0.8333, 0.2604], ["H", 1.0, 0.3333, 0.2604], ["O", 0.1191, 0.1538, 0.7002], ["O", 0.5064, 0.8916, 0.8576], ["N", 0.7634, 0.2767, 0.9114], ["O", 0.4512, 0.4558, 0.778], ["O", 0.6155, 0.5002, 0.7373], ["O", 0.013, 0.2443, 0.9109], ["Ti", 0.5734, 0.562, 0.8087], ["Ti", 0.8377, 0.1599, 0.8969], ["O", 0.2439, 0.9829, 0.694], ["O", 0.5623, 0.0035, 0.6429], ["O", 0.297, 0.318, 0.8852], ["O", 0.4908, 0.5055, 0.9589], ["Ga", 0.9118, 0.4748, 0.921], ["Ti", 0.815, 0.7086, 0.8853], ["N", 0.4889, 0.6036, 0.6947], ["Ti", 0.1835, 0.2949, 0.9237], ["O", 0.9082, 0.4389, 0.8382], ["Ga", 0.3496, 0.4571, 0.6662], ["N", 0.7621, 0.5341, 0.9077], ["O", 0.3885, 0.8134, 0.7968], ["O", 0.9701, 0.9671, 0.9584], ["O", 0.5174, 0.4965, 0.644], ["O", 0.3565, 0.1543, 0.6424], ["Ti", 0.5503, 0.7723, 0.8816], ["O", 0.9964, 0.7473, 0.7159], ["O", 0.794, 0.243, 0.8014], ["O", 0.4871, 0.022, 0.9088], ["O", 0.2027, 0.1206, 0.9219], ["O", 0.1799, 0.3169, 0.6462], ["O", 0.3752, 0.7677, 0.906], ["Ti", 0.2406, 0.4365, 0.7842], ["Ti", 0.5151, 0.3128, 0.764], ["Ti", 0.3192, 0.4142, 0.8512], ["Ga", 0.2347, 0.5939, 0.8903], ["N", 0.5165, 0.2301, 0.7995], ["Ga", 0.4139, 0.725, 0.6882], ["O", 0.9372, 0.3193, 0.7444], ["O", 0.1865, 0.8706, 0.9598], ["Ga", 0.2799, 0.2666, 0.7217], ["O", 0.6315, 0.3111, 0.8518], ["O", 0.2207, 0.8814, 0.9075], ["Ti", 0.1875, 0.815, 0.7134], ["O", 0.1695, 0.2996, 0.9617], ["Ga", 0.3803, 0.7305, 0.8328], ["Ti", 0.1406, 0.4739, 0.7271], ["O", 0.6295, 0.2489, 0.7439], ["Ti", 0.0101, 0.202, 0.675], ["O", 0.6985, 0.7562, 0.8671], ["Ga", 0.6677, 0.3576, 0.889], ["O", 0.9794, 0.5079, 0.9572], ["N", 0.1786, 0.5562, 0.7684], ["Ti", 0.4811, 0.5655, 0.7353], ["Ga", 0.132, 0.5568, 0.6685], ["O", 0.8547, 0.1951, 0.6459], ["Ti", 0.9187, 0.647, 0.6783], ["N", 0.6955, 0.1727, 0.6943], ["Ti", 0.3496, 0.8697, 0.9383], ["Ti", 0.0353, 0.6312, 0.8479], ["O", 0.5995, 0.7143, 0.9196], ["Ti", 0.3427, 0.7686, 0.7604], ["O", 0.502, 0.7279, 0.7517], ["N", 0.841, 0.4747, 0.6965], ["O", 0.857, 0.0495, 0.687], ["O", 0.4905, 0.0375, 0.9612], ["Ga", 0.81, 0.3725, 0.7309], ["O", 0.6971, 0.0314, 0.7535], ["O", 0.8617, 0.171, 0.8579], ["Ti", 0.8065, 0.6477, 0.7338], ["Ga", 0.6564, 0.5125, 0.9429], ["O", 0.5029, 0.2736, 0.9112], ["Ga", 0.4294, 0.6255, 0.9404], ["O", 0.7612, 0.9827, 0.9106], ["O", 0.7034, 0.5049, 0.8017], ["O", 0.8656, 0.0213, 0.7859], ["O", 0.9696, 0.4913, 0.6447], ["O", 0.6667, 0.8239, 0.6484], ["Ga", 0.654, 0.67, 0.6668], ["N", 0.2756, 0.4224, 0.7383], ["O", 0.7752, 0.6859, 0.6962], ["Ti", 0.3646, 0.9269, 0.8782], ["O", 0.1138, 0.7211, 0.6732], ["Ga", 0.5092, 0.3151, 0.6617], ["O", 0.9244, 0.8432, 0.9111], ["O", 0.6903, 0.8939, 0.9659], ["N", 0.396, 0.6154, 0.8666], ["O", 0.3485, 0.2013, 0.7496], ["O", 0.8774, 0.5394, 0.7551], ["Ti", 0.6871, 0.0206, 0.6706], ["Ga", 0.3318, 0.1691, 0.8921], ["Ti", 0.9695, 0.3124, 0.8335], ["O", 0.0487, 0.5504, 0.8919], ["O", 0.5143, 0.4826, 0.8426], ["N", 0.3436, 0.0701, 0.86], ["O", 0.6421, 0.3468, 0.9605], ["Ga", 0.0482, 0.6239, 0.7744], ["O", 0.3468, 0.5561, 0.8126], ["Ga", 0.5855, 0.1853, 0.934], ["O", 0.7827, 0.6815, 0.9605], ["Ti", 0.6993, 0.3454, 0.8164], ["O", 0.4052, 0.9342, 0.7359], ["N", 0.0521, 0.3807, 0.6906], ["Ti", 0.7119, 0.8673, 0.7724], ["Ti", 0.7831, 0.868, 0.9383], ["O", 0.0582, 0.0278, 0.6477], ["O", 0.8185, 0.6646, 0.6458], ["O", 0.0543, 0.2986, 0.7959], ["Ti", 0.8697, 0.1839, 0.7746], ["O", 0.2705, 0.4926, 0.9198], ["N", 0.6676, 0.3323, 0.6459], ["Ti", 0.8052, 0.3289, 0.6682], ["O", 0.7893, 0.7794, 0.7528], ["O", 0.1733, 0.7863, 0.7547], ["Ga", 0.3829, 0.1851, 0.8281], ["O", 0.1348, 0.4038, 0.8511], ["Ti", 0.2145, 0.0992, 0.6717], ["Ga", 0.0985, 0.9302, 0.9316], ["O", 0.2327, 0.7331, 0.8549], ["N", 0.3153, 0.6211, 0.6523], ["O", 0.9327, 0.7071, 0.8594], ["N", 0.3624, 0.7294, 0.9605], ["N", 0.2488, 0.6658, 0.7125], ["O", 0.2774, 0.2716, 0.8247], ["N", 0.3714, 0.3043, 0.6857], ["Ti", 0.5888, 0.0576, 0.7264], ["O", 0.5559, 0.9021, 0.698], ["O", 0.6424, 0.7531, 0.8032], ["O", 0.0491, 0.6747, 0.811]]}, "structure_after_r2scan": {"lattice_angstrom": [[9.567, 5.524, 0.0], [-9.567, 5.524, 0.0], [0.0, 0.0, 46.268]], "sites_fractional": [["Ga", 0.995, 0.4949, 0.6055], ["Ga", 0.169, 0.8306, 0.6005], ["Ga", 0.0068, 0.002, 0.609], ["Ga", 0.1694, 0.3294, 0.6065], ["Ga", 0.3362, 0.6607, 0.6112], ["Ga", 0.3352, 0.1638, 0.6035], ["Ga", 0.5043, 0.4991, 0.6038], ["Ga", 0.6667, 0.8311, 0.6087], ["Ga", 0.5091, 0.9988, 0.6066], ["Ga", 0.6674, 0.3311, 0.6056], ["Ga", 0.8318, 0.6622, 0.6068], ["Ga", 0.8359, 0.1686, 0.6064], ["N", 0.169, 0.6626, 0.594], ["N", 0.3384, 0.9954, 0.5922], ["N", 0.1681, 0.1636, 0.5916], ["N", 0.3348, 0.4981, 0.5929], ["N", 0.498, 0.825, 0.5934], ["N", 0.5015, 0.3313, 0.591], ["N", 0.67, 0.6684, 0.5922], ["N", 0.8369, 0.999, 0.5947], ["N", 0.6709, 0.1669, 0.5913], ["N", 0.833, 0.4996, 0.5914], ["N", 0.0015, 0.8324, 0.5936], ["N", 0.0044, 0.333, 0.5923], ["Ga", 0.1678, 0.6644, 0.5505], ["Ga", 0.3357, 0.0004, 0.5496], ["Ga", 0.1661, 0.1665, 0.5501], ["Ga", 0.3331, 0.5001, 0.5509], ["Ga", 0.4995, 0.8311, 0.5514], ["Ga", 0.5009, 0.3337, 0.5496], ["Ga", 0.6673, 0.6678, 0.5504], ["Ga", 0.8335, 0.9996, 0.5516], ["Ga", 0.6676, 0.167, 0.5501], ["Ga", 0.8328, 0.4999, 0.55], ["Ga", 0.9985, 0.8336, 0.5504], ["Ga", 0.0004, 0.3327, 0.5504], ["N", 0.0, 0.5, 0.5364], ["N", 0.1667, 0.8333, 0.5364], ["N", 0.0, 0.0, 0.5364], ["N", 0.1667, 0.3333, 0.5364], ["N", 0.3333, 0.6667, 0.5364], ["N", 0.3333, 0.1667, 0.5364], ["N", 0.5, 0.5, 0.5364], ["N", 0.6667, 0.8333, 0.5364], ["N", 0.5, 0.0, 0.5364], ["N", 0.6667, 0.3333, 0.5364], ["N", 0.8333, 0.6667, 0.5364], ["N", 0.8333, 0.1667, 0.5364], ["Ga", 0.0, 0.5, 0.4941], ["Ga", 0.1667, 0.8333, 0.4941], ["Ga", 0.0, 0.0, 0.4941], ["Ga", 0.1667, 0.3333, 0.4941], ["Ga", 0.3333, 0.6667, 0.4941], ["Ga", 0.3333, 0.1667, 0.4941], ["Ga", 0.5, 0.5, 0.4941], ["Ga", 0.6667, 0.8333, 0.4941], ["Ga", 0.5, 0.0, 0.4941], ["Ga", 0.6667, 0.3333, 0.4941], ["Ga", 0.8333, 0.6667, 0.4941], ["Ga", 0.8333, 0.1667, 0.4941], ["N", 0.1667, 0.6667, 0.4803], ["N", 0.3333, 1.0, 0.4803], ["N", 0.1667, 0.1667, 0.4803], ["N", 0.3333, 0.5, 0.4803], ["N", 0.5, 0.8333, 0.4803], ["N", 0.5, 0.3333, 0.4803], ["N", 0.6667, 0.6667, 0.4803], ["N", 0.8333, 1.0, 0.4803], ["N", 0.6667, 0.1667, 0.4803], ["N", 0.8333, 0.5, 0.4803], ["N", 0.0, 0.8333, 0.4803], ["N", 1.0, 0.3333, 0.4803], ["Ga", 0.1667, 0.6667, 0.438], ["Ga", 0.3333, 1.0, 0.438], ["Ga", 0.1667, 0.1667, 0.438], ["Ga", 0.3333, 0.5, 0.438], ["Ga", 0.5, 0.8333, 0.438], ["Ga", 0.5, 0.3333, 0.438], ["Ga", 0.6667, 0.6667, 0.438], ["Ga", 0.8333, 1.0, 0.438], ["Ga", 0.6667, 0.1667, 0.438], ["Ga", 0.8333, 0.5, 0.438], ["Ga", 0.0, 0.8333, 0.438], ["Ga", 1.0, 0.3333, 0.438], ["N", 0.0, 0.5, 0.4242], ["N", 0.1667, 0.8333, 0.4242], ["N", 0.0, 0.0, 0.4242], ["N", 0.1667, 0.3333, 0.4242], ["N", 0.3333, 0.6667, 0.4242], ["N", 0.3333, 0.1667, 0.4242], ["N", 0.5, 0.5, 0.4242], ["N", 0.6667, 0.8333, 0.4242], ["N", 0.5, 0.0, 0.4242], ["N", 0.6667, 0.3333, 0.4242], ["N", 0.8333, 0.6667, 0.4242], ["N", 0.8333, 0.1667, 0.4242], ["Ga", 0.0, 0.5, 0.3819], ["Ga", 0.1667, 0.8333, 0.3819], ["Ga", 0.0, 0.0, 0.3819], ["Ga", 0.1667, 0.3333, 0.3819], ["Ga", 0.3333, 0.6667, 0.3819], ["Ga", 0.3333, 0.1667, 0.3819], ["Ga", 0.5, 0.5, 0.3819], ["Ga", 0.6667, 0.8333, 0.3819], ["Ga", 0.5, 0.0, 0.3819], ["Ga", 0.6667, 0.3333, 0.3819], ["Ga", 0.8333, 0.6667, 0.3819], ["Ga", 0.8333, 0.1667, 0.3819], ["N", 0.1667, 0.6667, 0.368], ["N", 0.3333, 1.0, 0.368], ["N", 0.1667, 0.1667, 0.368], ["N", 0.3333, 0.5, 0.368], ["N", 0.5, 0.8333, 0.368], ["N", 0.5, 0.3333, 0.368], ["N", 0.6667, 0.6667, 0.368], ["N", 0.8333, 1.0, 0.368], ["N", 0.6667, 0.1667, 0.368], ["N", 0.8333, 0.5, 0.368], ["N", 0.0, 0.8333, 0.368], ["N", 1.0, 0.3333, 0.368], ["H", 0.3333, 1.0, 0.346], ["H", 0.1667, 0.1667, 0.346], ["H", 0.3333, 0.5, 0.346], ["H", 0.5, 0.8333, 0.346], ["H", 0.6667, 0.6667, 0.346], ["H", 0.6667, 0.1667, 0.346], ["H", 0.8333, 0.5, 0.346], ["H", 0.0, 0.8333, 0.346], ["H", 1.0, 0.3333, 0.346], ["Ga", 0.995, 0.5044, 0.9958], ["Ga", 0.163, 0.8343, 0.9991], ["Ga", 0.9962, 0.9968, 0.9976], ["Ga", 0.1677, 0.3337, 0.9992], ["Ga", 0.3314, 0.6753, 0.999], ["Ga", 0.3309, 0.1667, 0.0063], ["Ga", 0.4957, 0.5034, 0.9992], ["Ga", 0.663, 0.837, 0.003], ["Ga", 0.4994, 0.0021, 0.0001], ["Ga", 0.6658, 0.3381, 0.9995], ["Ga", 0.8266, 0.6707, 0.9985], ["Ga", 0.8341, 0.1678, 0.0065], ["N", 0.1606, 0.667, 0.013], ["N", 0.3319, 0.0004, 0.0147], ["N", 0.1616, 0.1627, 0.014], ["N", 0.33, 0.5036, 0.0131], ["N", 0.499, 0.84, 0.0157], ["N", 0.4972, 0.3362, 0.014], ["N", 0.6603, 0.6679, 0.0148], ["N", 0.8377, 0.0038, 0.0153], ["N", 0.6674, 0.1712, 0.0135], ["N", 0.8305, 0.5043, 0.013], ["N", 0.9964, 0.8328, 0.0133], ["N", 0.0011, 0.3382, 0.0123], ["Ga", 0.1656, 0.6665, 0.055], ["Ga", 0.3326, 0.9982, 0.0567], ["Ga", 0.1641, 0.1655, 0.0564], ["Ga", 0.3336, 0.5014, 0.0553], ["Ga", 0.4993, 0.8336, 0.0567], ["Ga", 0.5009, 0.3355, 0.0565], ["Ga", 0.6662, 0.6663, 0.0562], ["Ga", 0.8346, 0.9993, 0.0571], ["Ga", 0.6652, 0.1671, 0.0565], ["Ga", 0.8342, 0.5018, 0.055], ["Ga", 0.9993, 0.8327, 0.0553], ["Ga", 0.0022, 0.3368, 0.0558], ["N", 0.0, 0.5, 0.07], ["N", 0.1667, 0.8333, 0.07], ["N", 0.0, 0.0, 0.07], ["N", 0.1667, 0.3333, 0.07], ["N", 0.3333, 0.6667, 0.07], ["N", 0.3333, 0.1667, 0.07], ["N", 0.5, 0.5, 0.07], ["N", 0.6667, 0.8333, 0.07], ["N", 0.5, 0.0, 0.07], ["N", 0.6667, 0.3333, 0.07], ["N", 0.8333, 0.6667, 0.07], ["N", 0.8333, 0.1667, 0.07], ["Ga", 0.0, 0.5, 0.1123], ["Ga", 0.1667, 0.8333, 0.1123], ["Ga", 0.0, 0.0, 0.1123], ["Ga", 0.1667, 0.3333, 0.1123], ["Ga", 0.3333, 0.6667, 0.1123], ["Ga", 0.3333, 0.1667, 0.1123], ["Ga", 0.5, 0.5, 0.1123], ["Ga", 0.6667, 0.8333, 0.1123], ["Ga", 0.5, 0.0, 0.1123], ["Ga", 0.6667, 0.3333, 0.1123], ["Ga", 0.8333, 0.6667, 0.1123], ["Ga", 0.8333, 0.1667, 0.1123], ["N", 0.1667, 0.6667, 0.1261], ["N", 0.3333, 1.0, 0.1261], ["N", 0.1667, 0.1667, 0.1261], ["N", 0.3333, 0.5, 0.1261], ["N", 0.5, 0.8333, 0.1261], ["N", 0.5, 0.3333, 0.1261], ["N", 0.6667, 0.6667, 0.1261], ["N", 0.8333, 1.0, 0.1261], ["N", 0.6667, 0.1667, 0.1261], ["N", 0.8333, 0.5, 0.1261], ["N", 0.0, 0.8333, 0.1261], ["N", 1.0, 0.3333, 0.1261], ["Ga", 0.1667, 0.6667, 0.1684], ["Ga", 0.3333, 1.0, 0.1684], ["Ga", 0.1667, 0.1667, 0.1684], ["Ga", 0.3333, 0.5, 0.1684], ["Ga", 0.5, 0.8333, 0.1684], ["Ga", 0.5, 0.3333, 0.1684], ["Ga", 0.6667, 0.6667, 0.1684], ["Ga", 0.8333, 1.0, 0.1684], ["Ga", 0.6667, 0.1667, 0.1684], ["Ga", 0.8333, 0.5, 0.1684], ["Ga", 0.0, 0.8333, 0.1684], ["Ga", 1.0, 0.3333, 0.1684], ["N", 0.0, 0.5, 0.1822], ["N", 0.1667, 0.8333, 0.1822], ["N", 0.0, 0.0, 0.1822], ["N", 0.1667, 0.3333, 0.1822], ["N", 0.3333, 0.6667, 0.1822], ["N", 0.3333, 0.1667, 0.1822], ["N", 0.5, 0.5, 0.1822], ["N", 0.6667, 0.8333, 0.1822], ["N", 0.5, 0.0, 0.1822], ["N", 0.6667, 0.3333, 0.1822], ["N", 0.8333, 0.6667, 0.1822], ["N", 0.8333, 0.1667, 0.1822], ["Ga", 0.0, 0.5, 0.2245], ["Ga", 0.1667, 0.8333, 0.2245], ["Ga", 0.0, 0.0, 0.2245], ["Ga", 0.1667, 0.3333, 0.2245], ["Ga", 0.3333, 0.6667, 0.2245], ["Ga", 0.3333, 0.1667, 0.2245], ["Ga", 0.5, 0.5, 0.2245], ["Ga", 0.6667, 0.8333, 0.2245], ["Ga", 0.5, 0.0, 0.2245], ["Ga", 0.6667, 0.3333, 0.2245], ["Ga", 0.8333, 0.6667, 0.2245], ["Ga", 0.8333, 0.1667, 0.2245], ["N", 0.1667, 0.6667, 0.2384], ["N", 0.3333, 1.0, 0.2384], ["N", 0.1667, 0.1667, 0.2384], ["N", 0.3333, 0.5, 0.2384], ["N", 0.5, 0.8333, 0.2384], ["N", 0.5, 0.3333, 0.2384], ["N", 0.6667, 0.6667, 0.2384], ["N", 0.8333, 1.0, 0.2384], ["N", 0.6667, 0.1667, 0.2384], ["N", 0.8333, 0.5, 0.2384], ["N", 0.0, 0.8333, 0.2384], ["N", 1.0, 0.3333, 0.2384], ["H", 0.3333, 1.0, 0.2604], ["H", 0.1667, 0.1667, 0.2604], ["H", 0.3333, 0.5, 0.2604], ["H", 0.5, 0.8333, 0.2604], ["H", 0.6667, 0.6667, 0.2604], ["H", 0.6667, 0.1667, 0.2604], ["H", 0.8333, 0.5, 0.2604], ["H", 0.0, 0.8333, 0.2604], ["H", 1.0, 0.3333, 0.2604], ["O", 0.1155, 0.1482, 0.7002], ["O", 0.5061, 0.8817, 0.8576], ["N", 0.7652, 0.2685, 0.9117], ["O", 0.4485, 0.4458, 0.7785], ["O", 0.6135, 0.4998, 0.7377], ["O", 0.0164, 0.2405, 0.9114], ["Ti", 0.5722, 0.5522, 0.8086], ["Ti", 0.842, 0.1547, 0.8969], ["O", 0.2424, 0.9797, 0.6938], ["O", 0.5593, 0.9995, 0.6434], ["O", 0.2993, 0.3109, 0.8857], ["O", 0.4937, 0.5014, 0.9589], ["Ga", 0.9128, 0.4676, 0.9208], ["Ti", 0.8168, 0.7006, 0.8853], ["N", 0.4869, 0.6017, 0.6949], ["Ti", 0.1876, 0.2887, 0.9235], ["O", 0.9116, 0.4322, 0.838], ["Ga", 0.3473, 0.4552, 0.6664], ["N", 0.7639, 0.5271, 0.9077], ["O", 0.3875, 0.8046, 0.7968], ["O", 0.9713, 0.9612, 0.9585], ["O", 0.5149, 0.4941, 0.6442], ["O", 0.3536, 0.1529, 0.6423], ["Ti", 0.5498, 0.7616, 0.881], ["O", 0.9943, 0.7442, 0.7159], ["O", 0.7883, 0.235, 0.8013], ["O", 0.4879, 0.0116, 0.9091], ["O", 0.2041, 0.1128, 0.922], ["O", 0.1773, 0.3141, 0.6462], ["O", 0.3735, 0.7596, 0.906], ["Ti", 0.2365, 0.4302, 0.7842], ["Ti", 0.5099, 0.3067, 0.7642], ["Ti", 0.3184, 0.4044, 0.8512], ["Ga", 0.2337, 0.5847, 0.8902], ["N", 0.5098, 0.2207, 0.7995], ["Ga", 0.4122, 0.7235, 0.6882], ["O", 0.936, 0.3181, 0.7449], ["O", 0.189, 0.8674, 0.9601], ["Ga", 0.2759, 0.2614, 0.7217], ["O", 0.633, 0.3014, 0.8521], ["O", 0.2208, 0.8716, 0.9079], ["Ti", 0.1867, 0.8116, 0.7137], ["O", 0.1776, 0.2927, 0.962], ["Ga", 0.3793, 0.7202, 0.8324], ["Ti", 0.141, 0.4723, 0.7276], ["O", 0.6297, 0.2474, 0.7443], ["Ti", 0.0096, 0.1996, 0.675], ["O", 0.6972, 0.745, 0.8672], ["Ga", 0.6697, 0.3503, 0.8889], ["O", 0.9791, 0.5002, 0.9573], ["N", 0.1756, 0.551, 0.769], ["Ti", 0.4786, 0.5617, 0.7353], ["Ga", 0.1285, 0.5509, 0.6681], ["O", 0.8528, 0.1929, 0.6464], ["Ti", 0.9171, 0.6447, 0.6789], ["N", 0.6938, 0.1708, 0.6945], ["Ti", 0.3514, 0.8637, 0.9376], ["Ti", 0.0357, 0.6231, 0.8477], ["O", 0.6008, 0.7091, 0.9195], ["Ti", 0.3417, 0.7653, 0.7601], ["O", 0.499, 0.7214, 0.7522], ["N", 0.8399, 0.471, 0.6964], ["O", 0.8557, 0.0475, 0.6872], ["O", 0.4896, 0.0324, 0.9614], ["Ga", 0.8093, 0.3712, 0.7311], ["O", 0.6953, 0.0282, 0.7534], ["O", 0.8604, 0.1627, 0.8581], ["Ti", 0.8044, 0.6464, 0.7344], ["Ga", 0.6581, 0.5062, 0.9425], ["O", 0.5049, 0.2658, 0.9113], ["Ga", 0.431, 0.62, 0.9402], ["O", 0.7696, 0.9788, 0.911], ["O", 0.7029, 0.4961, 0.8022], ["O", 0.8581, 0.0158, 0.7873], ["O", 0.9668, 0.4852, 0.6447], ["O", 0.6657, 0.8217, 0.6486], ["Ga", 0.6525, 0.6674, 0.6673], ["N", 0.2726, 0.4169, 0.7389], ["O", 0.7731, 0.6831, 0.6967], ["Ti", 0.3649, 0.9164, 0.8777], ["O", 0.1124, 0.7154, 0.6737], ["Ga", 0.5051, 0.3134, 0.6615], ["O", 0.9251, 0.8343, 0.9115], ["O", 0.6923, 0.8902, 0.9656], ["N", 0.3939, 0.606, 0.8667], ["O", 0.3461, 0.1952, 0.749], ["O", 0.8755, 0.5379, 0.7553], ["Ti", 0.685, 0.0158, 0.671], ["Ga", 0.3341, 0.1624, 0.8922], ["Ti", 0.971, 0.3052, 0.8338], ["O", 0.0485, 0.5427, 0.8919], ["O", 0.5118, 0.4723, 0.8426], ["N", 0.3441, 0.0609, 0.8606], ["O", 0.6436, 0.3413, 0.9604], ["Ga", 0.046, 0.6191, 0.7746], ["O", 0.3416, 0.544, 0.8135], ["Ga", 0.5865, 0.1771, 0.9338], ["O", 0.7837, 0.6755, 0.9604], ["Ti", 0.692, 0.3322, 0.8161], ["O", 0.4031, 0.9325, 0.7364], ["N", 0.059, 0.3797, 0.6911], ["Ti", 0.7061, 0.8613, 0.7734], ["Ti", 0.7849, 0.861, 0.9381], ["O", 0.0548, 0.0252, 0.6477], ["O", 0.8174, 0.6628, 0.6461], ["O", 0.0517, 0.292, 0.796], ["Ti", 0.8643, 0.1778, 0.7745], ["O", 0.2728, 0.4859, 0.9199], ["N", 0.663, 0.3287, 0.6459], ["Ti", 0.7985, 0.324, 0.668], ["O", 0.7873, 0.7777, 0.7537], ["O", 0.1709, 0.7812, 0.755], ["Ga", 0.3748, 0.1698, 0.8278], ["O", 0.1336, 0.394, 0.8521], ["Ti", 0.2121, 0.0958, 0.6717], ["Ga", 0.1002, 0.9229, 0.9313], ["O", 0.2336, 0.7257, 0.855], ["N", 0.3132, 0.6181, 0.6524], ["O", 0.9336, 0.6997, 0.8596], ["N", 0.3644, 0.7228, 0.9604], ["N", 0.2517, 0.6661, 0.7138], ["O", 0.2715, 0.258, 0.8256], ["N", 0.3669, 0.3009, 0.6857], ["Ti", 0.586, 0.0568, 0.7269], ["O", 0.555, 0.9002, 0.6987], ["O", 0.6364, 0.7438, 0.8037], ["O", 0.0501, 0.6721, 0.8112]]}, "definitions": "The barrier for holes is the channel's valence edge less the insulator's, and that for electrons is the insulator's conduction edge less the channel's. By our own rule, the glass's valence edge passes over one filled level for every 20 anions, which in oxides usually puts it 0.2 to 0.7 eV under the highest, and with nitrogen can put it further. Its conduction edge passes over up to as many empty levels that are spread over fewer than ten atoms.", "run_times": ["r²SCAN and HSE06 on the channel's crystal (4 atoms): 11 s on 16 vCPUs (Intel Xeon).", "melt, quench and vibrations of the glass with PET-MAD, 6 runs (113 atoms): 3,117 to 3,287 s each on 4 vCPUs (AMD EPYC).", "r²SCAN relaxation of the glass in the DFT code, 6 runs (113 atoms): 217 to 838 s each on 16 vCPUs (AMD EPYC, Intel Xeon).", "levels of the glass in the DFT code, once with HSE06 and twice with dielectric-dependent PBE0, 6 runs (113 atoms): 338 to 875 s each on 16 vCPUs (AMD EPYC, Intel Xeon).", "melt and quench of the insulator on the channel with PET-MAD, 10 runs (295 atoms): 1,272 to 5,015 s each on 16 vCPUs (AMD EPYC).", "r²SCAN relaxation of the stack in the DFT code, 10 runs (385 atoms): 365 to 771 s each on 16 vCPUs (AMD EPYC, Intel Xeon)."]}